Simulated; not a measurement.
{"formula": "MgGeTe2", "space_group": "R-3m", "property": "point defect", "of": {"defect": "Al on Mg's site"}, "method": {"name": "r²SCAN+rVV10 supercell at one k-point, searched from several starting structures in PBEsol, corrected for its size, and set against HSE06's band edges", "program": "VASP 6.6.1, with our DFT code for the band edges and the permittivity, and pydefect 0.10.1 for the correction"}, "notes": ["Charges from +1 to −1 were calculated, in a supercell of 48 atoms whose images lie 11.1 Å apart. There, at one mean-value k-point, away from Γ, VASP relaxed ten defect structures with PBEsol, and then, with r²SCAN+rVV10, the best at each charge that the defect held. A relaxation stops, often at its first step in the second functional, once it is predicted to gain under 4 meV more in the first or 8 meV in the second, and that gain is counted. One that runs out of steps may have up to 50 meV left. The size correction (after Kumagai and Oba) uses a static permittivity of 61 to over 200 by axis.", "Only the nearest neighbours are listed, so longer bonds may be left out."], "caution": "Some of these results are doubtful; see the notes after them.", "values": {"host_band_gap_eV": 0.63, "stable_charges": [1, -1], "further_charges_may_be_stable": true, "transition_levels": [{"charges": "+1/-1", "above_valence_band_eV": 0.39, "below_conduction_band_eV": 0.24}], "formation_energy_with_fermi_level_at_valence_band_top_eV": {"+1": 0.2, "-1": 0.97}, "formation_energy_with_fermi_level_in_mid_gap_eV": 0.51, "growth_for_these_energies": {"favours_the_defect": "most", "chemical_potentials_from_elements_at_0_K_eV": {"Al": -1.17, "Mg": -1.92}, "in_equilibrium_with": ["the phases into which the crystal would decompose, in its place", "elemental Ge", "solid GeTe from Alexandria", "solid MgTe from the Materials Project", "solid MgAl₂Te₄ (structure by analogy)"]}}, "structure": {"cell": {"a": 4.226, "c": 20.531}, "sites": [["Mg", "3a", 0, 0, 0], ["Ge", "3b", 0, 0, 0.5], ["Te", "6c", 0, 0, 0.2508]], "relaxed_in": "r²SCAN+rVV10", "starting_structure": "a calculated one from the Alexandria database"}, "ground_state": {"method": "r²SCAN+rVV10", "program": "our DFT code", "energy_above_hull_meV_per_atom": 80, "magnetic_order": "none"}, "notes_on_the_results": {"notes": ["Aligned by the mean electrostatic potential, HSE06's valence-band top lies 0.19 eV below r²SCAN+rVV10's, and its conduction-band bottom 0.02 eV above r²SCAN+rVV10's, whose gap is 0.42 eV with the supercell's settings. These values leave out spin–orbit coupling, which narrows the ground state's gap by 0.07 eV. Unless it is said below, a deep level stays put while those edges move, so its depth changes by that edge's shift.", "The level (+1/−1) is where those two charges cross, but the charge 0 may be stable between them, since not every starting structure settled in the search for a distortion that traps its electron. The charge of −1 may not be stable at all, since the state at a charge of 0 may lie lower.", "At a charge of +1, it has 6 Te at 2.78 to 2.88 Å, where Mg had 6 Te at 2.97 Å. At a charge of −1, it has 6 Te at 2.89 to 2.94 Å, where Mg had 6 Te at 2.97 Å.", "These energies put the crystal 80 meV per atom above its competing phases of other formulas, so it is taken as level with them, which narrows the chemical potentials' range or fixes them.", "Not every starting structure settled in the search for a distortion that traps an electron at a charge of +1, so a lower state at a charge of 0 may have been missed.", "These further numbers aren't settled. With a calculated band mass of 0.21 free-electron masses, a hydrogen-like model would bind the electron at a charge of 0 by under 0.01 eV.", "No growth is in equilibrium with so unstable a crystal. Its own atoms' chemical potentials are on average 0.08 eV higher than those that are used, and one element's may be many times that, which would shift the formation energies, but not the levels.", "The remaining notes are on the crystal's structure and ground state.", "In r²SCAN+rVV10, a gap as narrow as this crystal's is often half the real one, or less."], "on_the_method": {"known_error": "Twenty donors' levels were 0.15 eV from measured ones on average, but the seven deeper than 0.1 eV were 0.4 off and the worst 1.4; formation energies were 0.5 eV off for Schottky and Frenkel pairs, nearly all in halides, and a like calculation of neutral oxygen vacancies was 0.8 eV off."}}, "run_times": {"this_property": ["Our DFT code, r²SCAN single point, 2 runs (4 atoms): 5 s (108 k-points) and 5 s (392 k-points) on 4 vCPUs (AMD EPYC).", "Our DFT code, r²SCAN single point with band energies, 5 runs (4 atoms): from 5 s (242 k-points, bands at 19 k-points) to 9 s (242 k-points, bands at 150 k-points) on 4 vCPUs, summing to 33 s.", "Our DFT code, HSE06 single point with band energies (4 atoms, 196 k-points, bands at 7 k-points): 70 s on 16 vCPUs (Intel Xeon).", "Our DFT code, r²SCAN DFPT Γ-point phonons, permittivity and Born charges with their ground state (4 atoms, 196 k-points, 784-point k-mesh for the density and further k-points of its own for the field's response): 92 s on 4 vCPUs (Intel Xeon).", "Our DFT code, r²SCAN DFPT Γ-point phonons with their ground state (4 atoms, 500 k-points): 17 s on 16 vCPUs (Intel Xeon).", "pydefect, finite-size charge corrections, 10 runs: 2 to 3 s each on 4 vCPUs (AMD EPYC), summing to 26 s.", "Its runs, timed or not, include those on the perfect crystal, and any on an element, but not those behind its hull of competing phases."]}}